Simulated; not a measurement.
{"formula": "TlCu2F4", "space_group": "C2/c", "property": "relaxed structure and formation energy", "method": {"name": "r²SCAN", "program": "our DFT code", "known_error": "On oxides and halides in our tests, it missed measured formation enthalpies by 0.07 eV per atom and volumes by 1% on average. Its competing phases and elements may have used any of our builds. Put on one zero, their energies agreed within 0.13 meV per atom in nine of ten, but about one magnetic run in fifty ended in another state."}, "notes": ["A learned potential took the relaxation's first steps, and DFT finished it. No distortion of lower symmetry was looked for, except any that an order of spins or orbitals brings, so the crystal may be unstable against one.", "The values with spin–orbit coupling rest on a further run, with no atom moved and the spins started along c. All the others leave it out. In our tests on six compounds, our DFT code and VASP differed by 0.01 eV per atom on average in the coupling's effect on the formation energy.", "The hull is built from a list of measured and predicted phases of these elements, in the same method. Most of those were relaxed by a learned potential and then loosely by DFT, which in a few left the potential's cell as it was.", "In our tests the cohesive energies of 22 transition metals missed by 0.4 eV per atom on average, and a compound carries its elements' errors in proportion.", "Without spin–orbit coupling, which lowers free atoms of Tl, Pb, Bi and Po, the cohesive energy is too high.", "The states at the Fermi level are averaged over about 0.1 eV.", "A label such as Cu1 counts that element's sites, in the structure's order.", "The formation energy is relative to hcp Tl, fcc Cu and F₂ molecules.", "Without a U, r²SCAN can turn an insulating oxide or halide with moments into a metal.", "r²SCAN can give a metal moments that are too large, or that the real one lacks, and can choose the wrong order."], "caution": "Some of these results are doubtful; see the notes after them.", "structure": {"cell": {"a": 8.354, "b": 10.442, "c": 5.874, "beta": 125.25}, "sites": [["Tl", "4e", 0, 0.3739, 0.25], ["Cu", "4a", 0, 0, 0], ["Cu", "4c", 0.25, 0.25, 0], ["F", "8f", 0.1202, 0.1702, 0.6297], ["F", "8f", 0.2432, 0.4169, 0.8428]], "relaxed_in": "r²SCAN", "before_relaxation": {"source": "a calculated one from the Alexandria database", "space_group": "I4_1/a", "origin_choice": 2, "cell": {"a": 6.529, "c": 10.573}, "sites": [["Tl", "4a", 0, 0.25, 0.125], ["Cu", "8d", 0, 0, 0.5], ["F", "16f", 0.1386, 0.0019, 0.3323]]}}, "values": {"formation_energy_eV_per_atom": -1.67, "energy_above_hull_meV_per_atom": 87, "cohesive_energy_eV_per_atom": 3.58, "band_gap_eV": 0.0, "states_at_fermi_level_per_eV_per_atom": 0.45, "unenhanced_sommerfeld_coefficient_mJ_per_K2_per_mol_of_atoms": 1.06, "density_g_per_cm3": 6.47, "volume_Å3_per_atom": 14.94, "magnetic_order": "ferromagnetic", "kind_of_order_is_decided_in_this_method": false, "net_moment_μB_per_formula_unit": 1.0, "formation_energy_with_spin_orbit_eV_per_atom": -1.643, "band_gap_with_spin_orbit_eV": 0.0, "states_at_fermi_level_with_spin_orbit_per_eV_per_atom": 0.45, "dimensions_of_bonding": 3, "is_polar": false, "nearest_neighbours_Å": {"Cu–F": 1.96, "Tl–F": 2.81}, "neighbours": {"Tl": "8 F (4 at 2.81, 2 at 2.86 and 2 at 2.88 Å)", "Cu1": "4 F (2 at 1.97 and 2 at 1.98 Å) and 2 Cu at 2.94 Å [CuF₄ square]", "Cu2": "4 F (2 at 1.96 and 2 at 1.97 Å) [CuF₄ square]", "F1": "2 Cu at 1.97 Å (130° apart) and 2 Tl at 2.81 and 2.86 Å", "F2": "2 Cu at 1.96 and 1.98 Å (116° apart) and 2 Tl at 2.81 and 2.88 Å"}, "shortest_distances_of_other_pairs_Å": {"Tl–Cu": 3.43, "Tl–Tl": 3.95}, "lowest_mixture_of_other_formulas": [{"formula": "TlCuF3", "space_group": "I4/mcm", "share_of_atoms": 0.714, "formation_energy_eV_per_atom": -1.91, "structure_is_from": "our own calculations"}, {"formula": "CuF2", "space_group": "P2_1/c", "share_of_atoms": 0.214, "formation_energy_eV_per_atom": -1.833, "structure_is_from": "the Materials Project"}, {"formula": "Cu", "share_of_atoms": 0.071}], "energy_above_that_mixture_meV_per_atom": 87}, "notes_on_the_results": {"notes": ["The crystal's relaxation began in space group I4_1/a with 14 atoms in the primitive cell, and didn't keep that symmetry.", "Through its 8 F, Tl shares edges with 4 Tl and 4 Cu, and corners with 8 Cu. Through its 4 F, each Cu shares edges with 2 Tl, and corners with 4 Tl and 4 Cu (Cu–F–Cu 116 to 130°).", "Another structure of this formula, one from Alexandria in space group I4_1/a, lies 3 meV per atom above the crystal, which counts as a tie, and its volume is about 3% larger.", "The magnetic order is undecided, since the lowest states are too close to rank with confidence.", "Its Fermi level lies about 0.5 eV above a gap of about 0.4 eV, with 2 electrons between them for every 14 atoms, and about 0.6 eV below a gap of about 1.1 eV, with 2 holes between them for every 14 atoms."]}, "run_times": {"relaxation_and_ground_state": ["The learned potential PET-MAD, first guess at the structure, which DFT may not use (14 atoms): 10 s on 4 vCPUs (AMD EPYC).", "Our DFT code, r²SCAN single point, 4 runs (14 atoms): from 8 s (5×5×5 k-mesh, light settings) to 15 s (128 k-points, spin-polarised, light settings) on 4 vCPUs (Intel Xeon), summing to 49 s.", "Our DFT code, r²SCAN single point, 13 runs (spin-polarised): from 13 s (14 atoms, 5×5×5 k-mesh, light settings) to 59 s (14 atoms, 448 k-points) on 16 vCPUs (Intel Xeon), summing to 6.1 min.", "Our DFT code, r²SCAN relaxation, 6 runs (spin-polarised): from 18 s (14 atoms, 432 k-points, 2 steps) to 4.8 min (28 atoms, 216 k-points, 6 steps) on 16 vCPUs (Intel Xeon), summing to 13 min.", "Our DFT code, r²SCAN single point with band energies, 3 runs (14 atoms, 448 k-points, spin-polarised): from 70 s (bands at 15 k-points) to 89 s (bands at 326 k-points) on 16 vCPUs (Intel Xeon), summing to 4.0 min.", "Our DFT code, r²SCAN single point with density of states (14 atoms, 90 k-points, 720-point k-mesh for the density of states, spin-polarised): 41 s on 16 vCPUs (Intel Xeon).", "Our DFT code, r²SCAN+SOC single point with density of states (14 atoms, 90 k-points, 720-point k-mesh for the density of states): 1.8 min on 16 vCPUs (AMD EPYC).", "Together these used 7.0 vCPU-hours."]}}